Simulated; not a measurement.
{"material": "amorphous SiO₂/largely crystalline HfO₂ with an oxide layer of 75% Dy and 25% Sr", "family": "dipole layers between amorphous silica and largely crystalline hafnia", "design": {"dopant": "Dy", "codopant": "Sr", "share": 25}, "added_cations_1e14_per_cm2": {"Dy": 5.44, "Sr": 1.81}, "method": "Learned potentials made this structure. NEP89 quenched the two films, and PET-MAD relaxed them, and then, with every mass set to 25 u, melted the middle of the stack at 5000 K, held it at 3200 K for 4.5 ps, cooled it to 1400 K in 9 ps and then to 100 K, and relaxed it. r²SCAN in our DFT code at 500 eV (PAW, Γ point, dipole correction) then relaxed it for up to 12 steps, towards 0.12 eV/Å. Atoms tagged 0 stayed where the potentials put them, and those tagged 2 moved as one body. The undoped stacks' and crystalline oxides' values were calculated beforehand in our DFT code, with the same PAW files. A threshold shift is the vacuum step of a blank, which is the same stack with a layer of HfO₂, less this stack's. The learned potential is poor for open 4f shells, so it melted Y in place of Dy, and only the DFT relaxation tells the two apart. There Dy is trivalent, with its 4f electrons held in the core, so their levels are left out of the gap.", "check_against_measurements": "This method missed its check: for six elements, differences between mean shifts were 0.32 V off, where 0.25 was allowed and predicting no change gives 0.44. That supports a large change's direction, and not its size. The other quantities are unchecked. Measured with Dy alone, in other stacks: about −0.25 V from a 1 nm cap, of which an unknown share reached the interface (Van Elshocht et al., Journal of Vacuum Science and Technology B 27, 209, 2009). Measured with Sr alone, in other stacks: the most negative of five caps of unknown dose (Kirsch et al., Applied Physics Letters, 2008), whose shifts were 0.25 to 0.6 V in size (Sivasubramani et al., VLSI Symposium 2007).", "limits": "There is no silicon channel, gate metal or fixed charge, and the layer was put at the interface by hand. The potentials have no explicit long-range electrostatics. PET-MAD's energies favour large dipoles more than r²SCAN's do, so it probably exaggerates differences between layers. The slab's free faces can set its gap. The melt's height is fixed by an assumed volume for each oxide, which the added thickness mostly repeats.", "note": "This is one small glass. Its step scatters from glass to glass by 0.6 to 1.2 V, depending on the layer, so only the mean of many is a prediction. A state's shares are as our DFT code divides it among the atoms, and another division would give other shares.", "caution": "Some of these results are doubtful; see the notes after them.", "zero_of_the_shifts": "The blank only adds HfO₂ to HfO₂, which should shift nothing, yet its vacuum step lies 0.26 ± 0.05 V from that of the stack with no layer, for an unknown cause. So the zero of these shifts is unsure by about that much, and those from the blank were mostly more negative than the measured ones.", "threshold_shift_of_all_cells_V": {"mean": -0.654, "standard_error": 0.077, "cells": 128, "mean_from_the_stack_with_no_layer": -0.39}, "r2SCAN": {"vacuum_step_hafnia_less_silica_eV": -0.192, "slab_gap_eV": 3.815, "highest_filled_state_shares": {"O": 0.94, "Si": 0.0, "Hf": 0.04, "Dy": 0.01, "Sr": 0.0}, "lowest_empty_state_shares": {"O": 0.67, "Si": 0.2, "Hf": 0.04, "Dy": 0.05, "Sr": 0.05}, "threshold_shift_V": -0.979, "largest_force_left_eV_per_angstrom": 0.051, "dopants": {"Dy": {"effective_coordination_number": 5.41, "oxygen_bond_angstrom": 2.26, "share_of_its_oxygens_on_Si": 0.32, "share_of_its_oxygens_on_Hf": 0.68}, "Sr": {"effective_coordination_number": 6.4, "oxygen_bond_angstrom": 2.601, "share_of_its_oxygens_on_Si": 0.71, "share_of_its_oxygens_on_Hf": 0.57}}, "Si_O_Si_bridges": 42, "oxygens_on_one_Si": 12, "O_O_bonds": 0}, "structure_from_the_learned_potentials": {"cell_angstrom": [10.5, 10.5, 29.0], "elements": "O O O O O Si Si O O O O O O O Si O O Si O O O Si Si Si Si O O Si O O O Si O Si O O O O O O O Si O O O Si O Si O O Si Si O O Si O Si O O Si Si O O O Si O Si O O Si O Si Hf Hf Hf Hf Hf O O O O Hf O O Hf O Hf Hf Hf O O O O Hf O Hf O O O O O O O O O O O O O O O Hf Hf O Hf O Hf O O O Hf O Hf O O O O Hf O Hf O Hf Hf Hf O O O O O O O O O Hf O Dy Dy O Sr O O Dy Dy Dy O O Sr Dy O O O O O", "tags": "1110111100111110000111101000101100000110110110000100000100101100011000012121212121222121221112221112222122112112122122121111221111112122122122111111111111111111111", "positions_angstrom": [[2.567, 6.733, 13.325], [2.556, 9.991, 10.602], [2.223, 4.22, 10.061], [6.349, 4.383, 5.871], [6.855, 9.114, 9.181], [3.892, 6.693, 14.228], [1.307, 6.789, 12.228], [7.122, 8.24, 11.617], [3.03, 7.819, 6.223], [0.044, 4.913, 8.602], [10.316, 0.499, 9.867], [4.078, 3.567, 11.841], [7.914, 0.334, 10.9], [3.702, 6.737, 15.946], [2.03, 0.237, 11.934], [4.617, 9.996, 6.392], [5.6, 1.878, 5.877], [1.66, 4.864, 8.658], [2.139, 3.711, 7.626], [1.977, 7.458, 10.723], [8.262, 6.04, 11.814], [2.999, 0.618, 14.563], [2.415, 8.683, 9.643], [7.954, 4.515, 6.135], [6.912, 6.565, 11.162], [3.749, 8.804, 8.572], [10.024, 2.492, 7.557], [2.183, 3.877, 6.005], [6.04, 3.044, 10.265], [4.959, 3.397, 7.951], [9.406, 1.995, 12.138], [5.708, 3.923, 11.656], [3.728, 3.622, 5.575], [8.817, 10.15, 6.271], [9.662, 0.844, 5.54], [1.021, 2.878, 5.409], [1.15, 9.013, 8.57], [1.571, 1.368, 14.705], [6.666, 6.566, 9.561], [2.187, 6.271, 8.063], [5.704, 5.566, 11.584], [2.985, 2.956, 10.771], [5.723, 0.973, 8.35], [9.277, 8.664, 10.077], [2.095, 1.936, 11.699], [6.803, 7.678, 8.422], [1.872, 5.429, 5.596], [10.202, 9.527, 9.054], [5.679, 7.827, 7.253], [3.031, 10.276, 13.159], [5.149, 3.364, 6.323], [10.038, 2.383, 5.929], [9.385, 9.998, 7.773], [8.171, 4.303, 7.751], [5.798, 0.552, 6.768], [3.728, 1.991, 9.721], [9.48, 3.697, 8.499], [8.848, 3.365, 5.389], [6.812, 3.406, 12.686], [4.233, 8.568, 7.058], [7.798, 9.248, 10.477], [9.07, 2.886, 9.869], [7.244, 10.468, 6.388], [8.555, 5.945, 5.619], [9.135, 7.288, 6.338], [0.789, 5.224, 12.229], [5.185, 2.312, 9.095], [8.223, 7.359, 7.697], [0.26, 7.228, 6.516], [1.817, 6.752, 6.551], [8.934, 8.699, 5.537], [9.228, 1.413, 10.642], [1.139, 1.603, 23.175], [5.644, 5.08, 19.639], [3.734, 3.354, 22.09], [2.869, 10.166, 18.219], [8.982, 6.853, 22.066], [6.066, 0.069, 15.44], [2.617, 5.102, 21.794], [6.703, 6.764, 19.473], [7.862, 5.104, 21.782], [10.21, 1.158, 13.879], [5.104, 3.358, 23.563], [7.546, 10.348, 23.6], [6.398, 1.602, 23.186], [9.823, 3.024, 14.502], [3.734, 6.855, 22.087], [5.006, 1.574, 16.308], [8.98, 10.353, 22.066], [2.291, 3.351, 23.611], [1.81, 5.407, 18.497], [1.041, 3.045, 18.841], [1.079, 0.226, 18.853], [6.399, 5.103, 23.183], [10.349, 3.353, 23.542], [1.143, 5.101, 23.177], [3.822, 1.576, 18.115], [4.182, 1.715, 14.334], [9.172, 1.749, 17.445], [5.144, 1.61, 21.604], [5.144, 8.604, 21.603], [7.548, 6.854, 23.597], [2.289, 6.854, 23.603], [4.049, 6.865, 19.906], [7.863, 8.603, 21.779], [10.391, 1.607, 21.585], [6.774, 5.6, 16.654], [9.258, 3.401, 19.971], [10.392, 8.607, 21.587], [9.414, 5.096, 17.656], [9.264, 10.386, 19.948], [6.4, 8.601, 23.181], [5.129, 4.747, 16.029], [7.547, 3.354, 23.599], [1.143, 8.604, 23.174], [4.293, 8.623, 17.868], [3.732, 10.356, 22.086], [5.103, 10.356, 23.558], [1.799, 8.309, 18.495], [2.288, 10.354, 23.607], [10.043, 1.654, 19.204], [4.417, 5.118, 17.988], [5.56, 1.547, 19.52], [9.679, 6.894, 19.717], [10.35, 6.854, 23.541], [5.103, 6.855, 23.563], [3.938, 3.443, 19.98], [3.156, 6.879, 18.105], [6.488, 10.38, 20.02], [2.878, 3.542, 18.314], [6.366, 1.183, 17.713], [10.42, 4.949, 19.328], [8.98, 3.354, 22.067], [10.47, 8.85, 19.348], [2.616, 1.606, 21.792], [10.391, 5.102, 21.589], [6.258, 3.101, 15.736], [2.618, 8.607, 21.793], [5.142, 5.108, 21.604], [3.915, 10.227, 19.907], [10.347, 10.359, 23.54], [7.862, 1.603, 21.788], [8.8, 5.449, 14.503], [5.667, 8.667, 19.51], [7.752, 8.137, 15.547], [8.47, 3.887, 16.116], [8.172, 7.054, 17.654], [5.003, 7.797, 13.939], [2.42, 3.706, 13.926], [6.796, 8.799, 17.84], [8.722, 0.198, 14.593], [8.703, 7.428, 13.741], [9.224, 4.275, 12.716], [8.073, 10.364, 16.773], [0.143, 7.698, 12.842], [0.557, 10.478, 12.46], [6.609, 1.055, 13.327], [5.591, 8.523, 15.904], [9.535, 8.831, 17.66], [4.448, 5.149, 14.178], [3.534, 3.394, 16.354], [6.501, 3.348, 19.463], [3.348, 10.434, 16.03]]}, "structure_after_r2SCAN": {"cell_angstrom": [10.5, 10.5, 29.0], "elements": "O O O O O Si Si O O O O O O O Si O O Si O O O Si Si Si Si O O Si O O O Si O Si O O O O O O O Si O O O Si O Si O O Si Si O O Si O Si O O Si Si O O O Si O Si O O Si O Si Hf Hf Hf Hf Hf O O O O Hf O O Hf O Hf Hf Hf O O O O Hf O Hf O O O O O O O O O O O O O O O Hf Hf O Hf O Hf O O O Hf O Hf O O O O Hf O Hf O Hf Hf Hf O O O O O O O O O Hf O Dy Dy O Sr O O Dy Dy Dy O O Sr Dy O O O O O", "tags": "1110111100111110000111101000101100000110110110000100000100101100011000012121212121222121221112221112222122112112122122121111221111112122122122111111111111111111111", "positions_angstrom": [[2.806, 6.963, 13.266], [2.593, 10.076, 10.553], [2.258, 4.258, 10.047], [6.349, 4.383, 5.871], [6.868, 9.125, 9.165], [4.2, 6.965, 14.089], [1.52, 6.912, 12.204], [7.19, 8.236, 11.577], [3.03, 7.819, 6.223], [0.044, 4.913, 8.602], [10.349, 0.498, 9.863], [4.166, 3.664, 11.799], [7.968, 0.352, 10.875], [4.073, 7.056, 15.794], [2.166, 0.33, 11.913], [4.617, 9.996, 6.392], [5.6, 1.878, 5.877], [1.66, 4.864, 8.658], [2.139, 3.711, 7.626], [2.114, 7.517, 10.685], [8.415, 6.062, 11.602], [3.332, 0.833, 14.435], [2.444, 8.749, 9.628], [7.954, 4.515, 6.135], [7.004, 6.576, 11.107], [3.749, 8.804, 8.572], [10.024, 2.492, 7.557], [2.183, 3.877, 6.005], [6.104, 3.056, 10.234], [4.959, 3.397, 7.951], [9.484, 2.019, 12.13], [5.808, 3.973, 11.618], [3.728, 3.622, 5.575], [8.817, 10.15, 6.271], [9.662, 0.844, 5.54], [1.021, 2.878, 5.409], [1.15, 9.013, 8.57], [1.914, 1.583, 14.632], [6.647, 6.56, 9.527], [2.187, 6.271, 8.063], [5.797, 5.611, 11.564], [3.049, 3.03, 10.776], [5.723, 0.973, 8.35], [9.288, 8.661, 10.068], [2.14, 2.027, 11.685], [6.803, 7.678, 8.422], [1.872, 5.429, 5.596], [10.202, 9.527, 9.054], [5.679, 7.827, 7.253], [3.27, 10.441, 13.062], [5.149, 3.364, 6.323], [10.038, 2.383, 5.929], [9.385, 9.998, 7.773], [8.171, 4.303, 7.751], [5.798, 0.552, 6.768], [3.768, 2.026, 9.746], [9.48, 3.697, 8.499], [8.848, 3.365, 5.389], [6.978, 3.507, 12.581], [4.233, 8.568, 7.058], [7.818, 9.264, 10.453], [9.107, 2.896, 9.874], [7.244, 10.468, 6.388], [8.555, 5.945, 5.619], [9.135, 7.288, 6.338], [1.039, 5.343, 12.226], [5.212, 2.322, 9.098], [8.223, 7.359, 7.697], [0.26, 7.228, 6.516], [1.817, 6.752, 6.551], [8.934, 8.699, 5.537], [9.288, 1.428, 10.645], [1.654, 1.972, 22.964], [6.116, 5.438, 19.41], [4.248, 3.722, 21.879], [3.309, 10.486, 18.048], [9.496, 7.222, 21.856], [6.414, 0.323, 15.32], [3.132, 5.47, 21.583], [7.178, 7.119, 19.286], [8.377, 5.472, 21.571], [10.525, 1.398, 13.854], [5.619, 3.726, 23.352], [8.061, 10.716, 23.389], [6.913, 1.97, 22.975], [10.295, 3.318, 14.352], [4.249, 7.223, 21.876], [5.388, 1.875, 16.12], [9.494, 10.721, 21.855], [2.805, 3.719, 23.4], [2.256, 5.744, 18.306], [1.509, 3.392, 18.662], [1.523, 0.566, 18.64], [6.914, 5.471, 22.972], [10.863, 3.721, 23.331], [1.658, 5.469, 22.966], [4.25, 1.909, 17.922], [4.512, 1.914, 14.155], [9.602, 2.121, 17.288], [5.658, 1.978, 21.394], [5.659, 8.972, 21.392], [8.062, 7.222, 23.387], [2.804, 7.222, 23.393], [4.529, 7.206, 19.705], [8.378, 8.971, 21.568], [10.906, 1.975, 21.374], [7.193, 5.818, 16.585], [9.732, 3.767, 19.763], [10.906, 8.976, 21.376], [9.897, 5.432, 17.419], [9.724, 10.745, 19.73], [6.915, 8.969, 22.971], [5.545, 5.038, 15.85], [8.062, 3.723, 23.389], [1.657, 8.973, 22.963], [4.736, 8.946, 17.687], [4.247, 10.725, 21.875], [5.618, 10.725, 23.347], [2.247, 8.647, 18.339], [2.803, 10.722, 23.396], [10.521, 2.013, 19.029], [4.837, 5.446, 17.787], [6.008, 1.912, 19.317], [10.134, 7.241, 19.506], [10.864, 7.223, 23.33], [5.618, 7.223, 23.352], [4.427, 3.783, 19.773], [3.593, 7.214, 17.931], [6.964, 10.745, 19.756], [3.333, 3.879, 18.136], [6.788, 1.567, 17.497], [10.88, 5.309, 19.112], [9.495, 3.722, 21.856], [10.911, 9.197, 19.132], [3.13, 1.974, 21.581], [10.906, 5.47, 21.378], [6.628, 3.387, 15.531], [3.133, 8.975, 21.582], [5.656, 5.476, 21.393], [4.399, 10.587, 19.709], [10.862, 10.727, 23.329], [8.377, 1.971, 21.578], [8.942, 5.546, 14.292], [6.125, 9.019, 19.315], [8.09, 8.317, 15.348], [8.847, 4.108, 16.038], [8.602, 7.356, 17.464], [5.314, 8.04, 13.748], [2.625, 3.981, 13.958], [7.219, 9.101, 17.627], [9.016, 0.576, 14.628], [8.858, 7.506, 13.543], [9.47, 4.381, 12.571], [8.454, 10.714, 16.731], [0.328, 7.802, 12.772], [0.724, 10.553, 12.504], [6.976, 1.22, 13.224], [5.975, 8.789, 15.731], [9.962, 9.155, 17.453], [4.743, 5.416, 14.038], [3.936, 3.712, 16.164], [6.971, 3.708, 19.226], [3.717, 10.673, 15.893]]}, "notes_on_the_results": {"known_limit": "Where our DFT code holds a lanthanide's 4f shell in the core, it uses pslibrary's PAW files with an added f projector. That projector was set by agreement with VASP, so a repeat in VASP isn't wholly independent. "}, "run_times": ["melt and quench of 2 cells with the learned potential PET-MAD, 64 runs (163 atoms): 3,008 to 5,317 s each on 4 vCPUs (AMD EPYC, Intel Xeon).", "r²SCAN relaxation in our DFT code, 128 runs (163 atoms): 132 to 800 s each on 16 vCPUs (AMD EPYC, Intel Xeon).", "HSE06 single point in our DFT code, 4 runs (163 atoms): 485 to 1,202 s each on 16 vCPUs (AMD EPYC, Intel Xeon)."]}